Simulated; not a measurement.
{"formula": "SrCu3Zr4O12", "space_group": "Im-3", "property": "infrared spectrum", "method": {"name": "r²SCAN, from the harmonic vibrations at Γ and the Born charges, with those charges from Berry phases, and with the electronic permittivity in HSE06", "program": "dft", "known_error": "In our tests of r²SCAN on 200 measured infrared and Raman lines of 41 crystals, half of the frequencies were within 1.6% and nine in ten within 7%, soft ones worst, but no intensity was compared with a measurement; none of those tests was on a magnet."}, "notes": ["In our tests HSE06's electronic permittivity was 5% below the measured one in MnO, and 7 to 25% below PBEsol+U's in four oxides.", "By symmetry, the optical modes are 2Ag + 2Eg + 4Tg, seen in Raman spectra alone; 11Tu, seen in infrared spectra alone; and 2Au + 2Eu, seen in neither.", "Only a few kinds of bond are examined in naming a mode's motion, so it may also stretch others.", "The lines are at their harmonic, transverse frequencies. Stability away from Γ wasn't calculated. Intensities are areas, averaged over directions and for a mole of the formula as it's written. A relative one has the largest as 100, and is null where symmetry forbids the line. Only the main shares of the kinetic energy are given.", "The remaining notes are on the crystal's structure and ground state.", "r²SCAN can choose the wrong magnetic order, or give one to a crystal that really has none."], "caution": "Some of these results are doubtful; see the notes after them.", "values": {"infrared_active_lines": 11, "strongest_line_cm-1": 431, "its_intensity_km_per_mol": 7451, "total_intensity_km_per_mol": 23315, "highest_polar_longitudinal_frequency_cm-1": 705, "lines": [{"frequency_cm-1": 102, "symmetry": "Eu", "relative_intensity": null, "raman_active": false, "kinetic_energy": "Zr 96%"}, {"frequency_cm-1": 103, "symmetry": "Tu", "relative_intensity": 2, "raman_active": false, "kinetic_energy": "Sr 49%, Cu 22%, Zr 19%"}, {"frequency_cm-1": 121, "symmetry": "Tu", "relative_intensity": 8, "raman_active": false, "kinetic_energy": "Cu 60%, Zr 25%"}, {"frequency_cm-1": 153, "symmetry": "Tu", "relative_intensity": 4, "raman_active": false, "kinetic_energy": "Cu 70%"}, {"frequency_cm-1": 154, "symmetry": "Au", "relative_intensity": null, "raman_active": false, "kinetic_energy": "Zr 95%"}, {"frequency_cm-1": 178, "symmetry": "Tu", "relative_intensity": 10, "raman_active": false, "kinetic_energy": "Zr 44%, Cu 32%"}, {"frequency_cm-1": 243, "symmetry": "Tu", "relative_intensity": 78, "raman_active": false, "kinetic_energy": "O 69%, Zr 25%"}, {"frequency_cm-1": 246, "symmetry": "Tg", "relative_intensity": null, "raman_active": true, "kinetic_energy": "O 100%"}, {"frequency_cm-1": 269, "symmetry": "Tu", "relative_intensity": 3, "raman_active": false, "kinetic_energy": "O 53%, Zr 35%"}, {"frequency_cm-1": 301, "symmetry": "Eg", "relative_intensity": null, "raman_active": true, "kinetic_energy": "O 100%"}, {"frequency_cm-1": 311, "symmetry": "Tu", "relative_intensity": 4, "raman_active": false, "kinetic_energy": "Zr 50%, Cu 36%"}, {"frequency_cm-1": 341, "symmetry": "Tu", "relative_intensity": 83, "raman_active": false, "kinetic_energy": "Zr 37%, O 32%, Cu 28%"}, {"frequency_cm-1": 382, "symmetry": "Tg", "relative_intensity": null, "raman_active": true, "kinetic_energy": "O 100%", "motion": "stretches Cu–O"}, {"frequency_cm-1": 417, "symmetry": "Ag", "relative_intensity": null, "raman_active": true, "kinetic_energy": "O 100%"}, {"frequency_cm-1": 422, "symmetry": "Au", "relative_intensity": null, "raman_active": false, "kinetic_energy": "O 95%", "motion": "stretches Zr–O"}, {"frequency_cm-1": 426, "symmetry": "Tu", "relative_intensity": 0, "raman_active": false, "kinetic_energy": "O 86%", "motion": "stretches Cu–O"}, {"frequency_cm-1": 431, "symmetry": "Tu", "relative_intensity": 100, "raman_active": false, "kinetic_energy": "O 86%", "motion": "stretches Zr–O"}, {"frequency_cm-1": 443, "symmetry": "Eu", "relative_intensity": null, "raman_active": false, "kinetic_energy": "O 96%", "motion": "stretches Zr–O"}, {"frequency_cm-1": 500, "symmetry": "Tu", "relative_intensity": 21, "raman_active": false, "kinetic_energy": "O 96%", "motion": "stretches Zr–O"}, {"frequency_cm-1": 513, "symmetry": "Ag", "relative_intensity": null, "raman_active": true, "kinetic_energy": "O 100%", "motion": "stretches Cu–O"}, {"frequency_cm-1": 525, "symmetry": "Tg", "relative_intensity": null, "raman_active": true, "kinetic_energy": "O 100%", "motion": "stretches Zr–O"}, {"frequency_cm-1": 553, "symmetry": "Eg", "relative_intensity": null, "raman_active": true, "kinetic_energy": "O 100%", "motion": "stretches Cu–O"}, {"frequency_cm-1": 703, "symmetry": "Tg", "relative_intensity": null, "raman_active": true, "kinetic_energy": "O 100%", "motion": "stretches Zr–O"}]}, "structure": {"cell": {"a": 7.802}, "sites": [["Sr", "2a", 0, 0, 0], ["Cu", "6b", 0, 0.5, 0.5], ["Zr", "8c", 0.25, 0.25, 0.25], ["O", "24g", 0, 0.1686, 0.3098]], "relaxed_in": "r²SCAN", "starting_structure": "a calculated one from the Alexandria database"}, "ground_state": {"method": "r²SCAN", "program": "dft", "energy_above_hull_meV_per_atom": 69, "magnetic_order": "antiferromagnetic"}, "notes_on_the_results": {"notes": ["The second strongest line, at 341 cm⁻¹, is 83% as strong as the strongest, so a small error could make them change places.", "The Born charges, as means over directions and each element's atoms, are 2.48 for Sr, 1.96 for Cu, 5.95 for Zr and −2.68 for O. A line's dipole needn't follow from the mean Born charges, since their principal values run from 1.04 to 2.66 for Cu and from −4.00 to −1.57 for O. A flat surface's strongest phonon polariton, at which the permittivity is −1, lies at 660 cm⁻¹.", "The remaining notes are on the crystal's structure and ground state.", "Without a U, the gap in r²SCAN of a compound with moments on an open d shell can be several times too narrow."]}, "run_times": {"this_property": ["r²SCAN finite-difference Γ-point phonons with their ground state (40 atoms, 32 k-points, spin-polarised): 8.0 min on 16 vCPUs (Intel Xeon).", "r²SCAN single point with Berry-phase polarisation, 9 runs (40 atoms, 4×4×4 k-mesh, spin-polarised): 31 s to 3.6 min each on 16 vCPUs (Intel Xeon), summing to 15 min.", "HSE06 single point (40 atoms, 3×3×3 k-mesh, spin-polarised): 58 s on 16 vCPUs (Intel Xeon).", "HSE06 DFPT permittivity and Born charges with their ground state (40 atoms, 3×3×3 k-mesh, further k-points of its own for the field's response, spin-polarised): 14 min on 32 vCPUs (Intel Xeon).", "Together these used 14 vCPU-hours."]}}